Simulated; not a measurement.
{"formula": "Mg2RhGe2", "space_group": "C2/m", "property": "optical response and colour of a metal", "method": {"name": "r²SCAN", "program": "dft", "known_error": "In our tests on 21 metals, its reflectance near 633 nm missed the measured one by 4 percentage points in the median, but by 19 to 28 in copper, TiN and AuAl₂, and in an earlier test by 38 in VN."}, "notes": ["The spectrum is that of independent particles, without local fields or spin–orbit coupling. The free electrons' damping isn't calculated, but taken as 0.1 eV. The transitions between bands are smeared by 0.1 eV, and their lifetimes, which would smooth peaks and dips, are left out.", "A reflectance is a flat surface's at normal incidence, and the colour is that of its mirror reflection in daylight. They and ε are means over polarisations. The film is free-standing and has that mean ε, and the sunlight is AM1.5G. The sphere is far smaller than the wavelength, and a value for a range is a mean over photon energy. The dip is the lowest clear local minimum from 390 to 750 nm, and its place is only rough.", "The lowest plasmon is taken as the first energy at which ε₁ rises through zero with an ε₂ under 2, or under 5 if that zero is sharp. The strongest peak of energy loss can lie far higher. Over 8 eV ε₁ often grazes zero, so the plasmon can be many eV wide, and another zero could have counted. Its energy hasn't been tested against measurement."], "values": {"unscreened_plasma_energy_of_free_electrons_eV": 4.71, "least_unscreened_plasma_energy_over_polarisations_eV": 3.52, "polarisation_of_plasmon_and_onset": "in the direction in which the crystal conducts best", "lowest_plasmon_eV": 16.09, "interband_onset_eV": null, "reflectance_percent": {"450 nm": 48, "550 nm": 47, "633 nm": 52, "650 nm": 53}, "permittivity_at_633_nm": {"ε1": -0.42, "ε2": 15}, "dip_in_reflectance": {"wavelength_nm": 520, "reflectance_percent": 46}, "interband_ε2": {"0.5 eV": 58, "0.75 eV": 34, "1 eV": 26, "1.25 eV": 21, "1.5 eV": 17, "2 eV": 14, "3 eV": 16, "5 eV": 7.4}, "plasmonic_quality_−ε1/ε2_at_633_nm": 0.03, "colour_CIELAB": {"L*": 75, "a*": 4, "b*": -1, "C*": 4}, "sunlight_absorbed_by_an_opaque_piece_percent": 42, "daylight_through_a_10_nm_film_percent": 30, "width_of_hyperbolic_range_eV": 0.0, "absorption_of_a_small_sphere_in_water_um2_per_um3": {"400 to 700 nm": 16, "700 to 1350 nm": 6.3}, "mean_interband_ε2_from_800_to_2500_nm": 29}, "structure": {"cell": {"a": 9.78, "b": 4.095, "c": 9.847, "beta": 115.77}, "sites": [["Mg", "4i", 0.001, 0, 0.1767], ["Mg", "4i", 0.1899, 0, 0.6155], ["Rh", "4i", 0.2807, 0, 0.1572], ["Ge", "4i", 0.3561, 0, 0.9437], ["Ge", "4i", 0.474, 0, 0.6138]], "relaxed_in": "r²SCAN", "starting_structure": "a calculated one from the Alexandria database"}, "ground_state": {"method": "r²SCAN", "program": "dft", "energy_above_hull_meV_per_atom": 36, "magnetic_order": "none"}, "notes_on_the_results": {"notes": ["The free electrons' plasma energy is 4.71 eV (5.9 along b, 4.4 nearly perpendicular to the ab plane and 3.5 at 4° from a). The plasmon is given for light polarised in the direction in which the crystal conducts best. That polarisation's ε₁ first rises through zero at 2.37 eV, but with an ε₂ of 9.9 that is too damped to count as a plasmon. The lowest zero that is sharp, or has little loss, is the plasmon at 16.09 eV.", "For light polarised in the direction in which the crystal conducts best, the ε₂ of the transitions between bands is already over 1 at 0.3 eV, the lowest energy that is looked at, so no onset is given. A clear window, in which it stays under 1 just above the plasmon, is looked for only where the plasmon lies under 5 eV.", "At 633 nm, by axis, ε is −7.1 + 11i along b, −0.79 + 17i at 49° from c and 6.7 + 17i at 23° from a. Depending on the polarisation, the reflectance runs from 41 to 61%, a contrast of 19 points by the unrounded values.", "The absorption of a small sphere of it in water has no strong, clear peak between 0.5 and 5 eV, but rises to 70 μm² per μm³ by 5 eV. The sphere's plasmon needs ε₁ near −3.5 and a small ε₂.", "From 1.14 eV to 3.27 eV, ε₁ is negative for one polarisation and positive for another. But to count as hyperbolic it has to be larger in size than ε₂ in both, and no such range is 0.05 eV wide. Within that stretch it comes nearest at 1.68 eV, where ε is −11 + 17i along b and 10 + 17i at 21° from c."]}, "run_times": {"this_property": ["r²SCAN single point with independent-particle optics (10 atoms, 450 k-points, 130 bands, k·p interpolation between the k-points): 63 s on 16 vCPUs (AMD EPYC)."]}}